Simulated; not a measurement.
{"formula": "C18H24K2O8S2", "space_group": "P-1", "property": "effective masses", "method": {"name": "r²SCAN+rVV10 without spin–orbit coupling or phonons, as the bare bands' conductivity masses, averaged over each edge's carriers at 300 K", "program": "The DFT code and BoltzTraP2 26.3.1"}, "notes": ["A carrier's mass is the harmonic mean over directions.", "The distance to the next band is the least at one k-point, among the states within 0.1 eV of the edge.", "A density-of-states mass gives the effective density of states at 300 K, and can lie under the conductivity mass where a band isn't parabolic.", "Values are capped at 50 mₑ. A heavier mass is only rough, and the interpolation's noise can make it far too light.", "Coordinates of k are in the reciprocal axes of the conventional cell.", "The remaining notes are on the crystal's structure and ground state.", "The gap in r²SCAN+rVV10 is typically 20 to 30% too narrow, by our tests."], "caution": "Some of these results are doubtful; see the notes after them.", "structure": {"cell": {"a": 5.553, "b": 6.582, "c": 14.994, "alpha": 82.24, "beta": 81.72, "gamma": 74.7}, "sites": [["K", "2i", 0.1575, 0.2075, 0.4915], ["H", "2i", 0.0628, 0.4457, 0.2459], ["H", "2i", 0.024, 0.6665, 0.0884], ["H", "2i", 0.0977, 0.9478, 0.3143], ["H", "2i", 0.2461, 0.2698, 0.1057], ["H", "2i", 0.2601, 0.0286, 0.0063], ["H", "2i", 0.2457, 0.6562, 0.9926], ["H", "2i", 0.2794, 0.7699, 0.3672], ["H", "2i", 0.2982, 0.0999, 0.8424], ["H", "2i", 0.3466, 0.7321, 0.1802], ["H", "2i", 0.4509, 0.4892, 0.1333], ["H", "2i", 0.4834, 0.9243, 0.7059], ["H", "2i", 0.4355, 0.2935, 0.9186], ["C", "2i", 0.0133, 0.9254, 0.8792], ["C", "2i", 0.0183, 0.6701, 0.7755], ["C", "2i", 0.0848, 0.2289, 0.1468], ["C", "2i", 0.0958, 0.9688, 0.0356], ["C", "2i", 0.1844, 0.7277, 0.0564], ["C", "2i", 0.2193, 0.9786, 0.8248], ["C", "2i", 0.2242, 0.7244, 0.7234], ["C", "2i", 0.3253, 0.8793, 0.7476], ["C", "2i", 0.397, 0.6604, 0.1163], ["O", "2i", 0.191, 0.9201, 0.3659], ["O", "2i", 0.2045, 0.4685, 0.6087], ["O", "2i", 0.337, 0.7913, 0.5511], ["O", "2i", 0.3813, 0.4943, 0.3674], ["S", "2i", 0.3554, 0.611, 0.6211]], "relaxed_in": "r²SCAN+rVV10", "starting_structure": "a measured one from the Crystallography Open Database"}, "values": {"electron_mass_mₑ": 4.6, "electron_masses_by_direction_mₑ": {"along a": 1.6, "at 20° from the normal to the ac plane": 46, "at 14° from the normal to the ab plane": "over 50"}, "electron_density_of_states_mass_mₑ": 7.0, "effective_density_of_conduction_states_at_300_K_per_cm3": 4.7e+20, "conduction_bottom_at": "zone-boundary point k = (0.5, 0, 0)", "distance_to_the_next_conduction_band_eV": 0.13, "hole_mass_mₑ": 16, "hole_masses_by_direction_mₑ": {"at 11° from [1−10]": 6.9, "at 12° from c": 27, "at 15° from [110]": "over 50"}, "hole_density_of_states_mass_mₑ": 13, "effective_density_of_valence_states_at_300_K_per_cm3": 1.1e+21, "valence_top_at": "Γ", "distance_to_the_next_valence_band_eV": 0.19}, "ground_state": {"method": "r²SCAN+rVV10", "program": "dft", "energy_above_hull_meV_per_atom": 119, "magnetic_order": "none"}, "notes_on_the_results": {"notes": ["Electrons, whose edge lies at the zone-boundary point k = (0.5, 0, 0): 1.60 mₑ along a, 46.1 at 20° from the normal to the ac plane and 150 at 14° from the normal to the ab plane, with a harmonic mean of 4.58. Their density-of-states mass, with all bands and valleys, is 7.01 mₑ. At the edge's own wavevector, the next band lies 0.27 eV higher. Among the states within 0.1 eV of the edge, that vertical distance falls to about 0.13 eV.", "Holes, whose edge lies at Γ: 6.91 mₑ at 11° from [1−10], 27.1 at 12° from c and 570 at 15° from [110], with a harmonic mean of 16.4. Their density-of-states mass, with all bands and valleys, is 12.6 mₑ. At the edge's own wavevector, the next band lies 0.26 eV lower. Among the states within 0.1 eV of the edge, that vertical distance falls to about 0.19 eV.", "The remaining notes are on the crystal's structure and ground state.", "Its volume ends 8% smaller than in the measured structure from which it began."], "on_the_method": {"known_error": "We have no test on bands as narrow as its electrons' and holes', whose masses depend strongly on the functional, and whose real carriers often hop as small polarons."}}, "run_times": {"this_property": ["r²SCAN+rVV10 single point with band energies, 5 runs (54 atoms, 24 k-points): from 11 s (bands at 1 k-point) to 50 s (bands at 320 k-points) on 16 vCPUs (AMD EPYC), summing to 2.6 min.", "BoltzTraP2, band interpolation and Boltzmann transport (54 atoms, 10 bands, 326 irreducible k-points): 4 s on 4 vCPUs (Intel Xeon).", "Together these used 42 vCPU-minutes."]}}